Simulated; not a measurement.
{"formula": "Li4Al3Ge3O12Cl", "space_group": "P-43n", "property": "band gap under pressure", "method": {"name": "r²SCAN, from cells of slightly less and more volume with the shape and atoms relaxed, at 0 K", "program": "dft", "known_error": "In our tests of r²SCAN on nine mostly stiff crystals without moments, the gap's dE/d ln V was on average 1.0 eV from the measured one and its dE/dP 7 meV per GPa, though a soft crystal's error per GPa can be many times that."}, "notes": ["The remaining notes are on the crystal's structure and ground state.", "The gap in r²SCAN is typically 20 to 30% too narrow, by our tests."], "structure": {"cell": {"a": 8.591}, "sites": [["Li", "8e", 0.1717, 0.1717, 0.1717], ["Al", "6c", 0.25, 0.5, 0], ["Ge", "6d", 0.25, 0, 0.5], ["O", "24i", 0.1002, 0.3634, 0.6371], ["Cl", "2a", 0, 0, 0]], "relaxed_in": "r²SCAN", "starting_structure": "a calculated one from the Materials Project"}, "values": {"gap_slope_with_pressure_meV_per_GPa": 99.6, "gap_slope_with_log_volume_eV": -5.49, "least_direct_gap_slope_with_log_volume_eV": -5.5, "hydrostatic_bulk_modulus_GPa": 55.1}, "ground_state": {"method": "r²SCAN", "program": "dft", "energy_above_hull_meV_per_atom": 12, "band_gap_eV": 5.0, "magnetic_order": "none"}, "notes_on_the_results": {"notes": ["With 2% less and more volume (steps of 0.02 in ln V), and the shape and atoms relaxed, the pressure changes by +1.15 and −1.05 GPa, which is a bulk modulus of 55.1 GPa.", "The r²SCAN gap changes by +107 meV when squeezed and by −112 meV when stretched, so dE/d ln V is −5.49 eV and dE/dP is 99.6 meV per GPa.", "The gap stays direct, so the least direct gap has nearly the same slope."]}, "run_times": {"this_property": ["r²SCAN relaxation in a fixed cell, 3 runs (46 atoms, 54 k-points): from 28 s (2 steps) to 37 s (4 steps) on 16 vCPUs (AMD EPYC), summing to 96 s.", "r²SCAN single point with band energies, 3 runs (46 atoms, 3×3×3 k-mesh, bands at 6 k-points): 11 to 13 s each on 16 vCPUs (AMD EPYC), summing to 37 s.", "Together these used 35 vCPU-minutes."]}}